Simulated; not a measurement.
{"material": "HfOs on GaN(10-10)", "family": "contacts to nitride semiconductors", "design": {"semiconductor": "GaN", "face": "(10-10)", "contact": "HfOs"}, "name": "HfOs on GaN(10-10)", "semiconductor": "GaN", "semiconductor_face": "(10-10)", "contact": "HfOs", "contact_structure": "relaxed from COD 1523505", "contact_space_group": "Pm-3m", "spin": "none, so any magnetic order is left out", "terminating_element": null, "segregated_element": null, "method": "Periodic cells of alternating semiconductor and contact, each with two interfaces and its own orientation of the contact, which takes the strain. The learned potential PET-MAD chose each cell's endings and arrangement. Our DFT code then relaxed all but the semiconductor's middle in r²SCAN (PAW, 480 eV). A barrier joins r²SCAN's Fermi level to the bulk's HSE06 band edges through the electrostatic potential in that middle, with spin–orbit coupling in the valence edge. It and the interface energy are means of the cell's two interfaces. The interface energy is against the bulk semiconductor and the strained contact, whose strain energy is the learned potential's, at the chemical potentials given, which are in the middle of any range that is left free, and against the pure element for any added atoms. That with no reservoir has each cell at the potentials that favour it least, of those that the two crystals allow. A relaxation has settled once its forces are under 0.12 eV/Å and the next step promises under 0.03 eV, or once they are under 0.35 eV/Å and two steps have gained under 0.03 eV.", "check_against_measurements": {"summary": "This method failed its comparison with measurements on such contacts. Against published electron barriers of 13 contacts on GaN and AlN, it was 1.16 eV off (root mean square), though studies of n-type and p-type layers differ by more than that among themselves. Within one study, the difference between two contacts was 1.00 eV off, which is worse than the 0.42 eV of predicting none. AlGaN₂, BN, most compounds and interface energies are unchecked. That comparison came before the search was made to favour stoichiometric faces, and a rerun of most of its cases was still worse than predicting none. The calculated gaps of GaN and AlN are 3.15 and 5.61 eV, against a measured 3.43 (Liu et al., MRS Proceedings) and 6.02 (Physical Review B 82, 075208, 2010). So these values are this method's, and aren't known to be a real contact's.", "properties": {}}, "notes": ["with one cell, the barrier is that of the arrangement found, and another search could give a different one", "every interface is clean and at 0 K; the search lets the outer 3 to 4 Å of each crystal mix, which for a reactive metal can take up most or all of the contact, as that may be only 11 Å thick", "the search is short and can miss the lowest arrangement, and the barriers have no image lowering or band bending", "the k-mesh is shifted to leave out the zone's centre, so states at a band's very edge aren't sampled; a negative barrier means that the Fermi level lies in the band, and its size is rough", "VASP supplied the band edges' small steps from the k-mesh to the true extrema, and the spin–orbit shift", "in choosing the cells, any more or less N than a stoichiometric face has was priced at whichever end of the semiconductor's range of chemical potentials favours it least"], "electron_barrier_eV": 0.6, "hole_barrier_eV": 2.56, "hse06_band_gap_eV": 3.15, "interface_energy_J_per_m2": 0.88, "interface_energy_with_no_reservoir_J_per_m2": 1.83, "values_are": "means over the cells", "cells_without_a_result": 0, "barrier_standard_error_eV": 0.27, "barrier_standard_error_is": "from the 0.27 eV by which such a contact's cells usually scatter", "chemical_potentials_against_the_elements_eV": {"Ga": -0.65, "N": -0.65, "Hf": -0.77, "Os": -0.77}, "cells": [{"contact_face": "(100)", "contact_strains_percent": [6.7, -1.7], "area_angstrom2": 66.2, "formula": "Ga64Hf30N69Os24", "electron_barrier_eV": 0.6, "hole_barrier_eV": 2.56, "interface_energy_J_per_m2": 0.88, "k_mesh": [4, 4, 1], "largest_force_eV_per_angstrom": 0.03, "relaxation_settled": true, "thickest_mixed_layer_angstrom": 0.4, "contact_atoms": 54, "contact_atoms_over_3.6_angstrom_from_the_semiconductors": 32, "structure_from_the_learned_potential": {"lattice_angstrom": [[6.377, 0.0, 0.0], [0.0, 10.388, 0.0], [0.343, -1.876, 37.457]], "species": ["Hf", "Hf", "Hf", "Hf", "Hf", "Hf", "Os", "Os", "Os", "Os", "Os", "Os", "Hf", "Hf", "Hf", "Hf", "Hf", "Hf", "Ga", "Ga", "N", "N", "N", "N", "N", "N", "N", "N", "Ga", "Ga", "Ga", "Ga", "Ga", "Ga", "Ga", "Ga", "N", "N", "N", "N", "N", "N", "N", "N", "Ga", "Ga", "Ga", "Ga", "Ga", "N", "Ga", "N", "Ga", "N", "Ga", "N", "Ga", "N", "Ga", "N", "Ga", "N", "Ga", "N", "Ga", "N", "Ga", "N", "Ga", "N", "Ga", "N", "Ga", "N", "Ga", "N", "Ga", "N", "Ga", "N", "Ga", "N", "Ga", "N", "Ga", "N", "Ga", "N", "Ga", "N", "Ga", "N", "Ga", "N", "Ga", "N", "Ga", "N", "Ga", "N", "Ga", "N", "Ga", "N", "Ga", "N", "Ga", "N", "Ga", "N", "Ga", "N", "Ga", "Ga", "Ga", "N", "N", "Ga", "N", "N", "N", "N", "Ga", "Ga", "Ga", "Ga", "N", "N", "Ga", "Ga", "N", "N", "N", "N", "Ga", "Ga", "N", "N", "Ga", "Ga", "Ga", "Ga", "N", "N", "N", "N", "Ga", "Ga", "N", "N", "Hf", "Hf", "N", "Hf", "Hf", "Hf", "Hf", "Os", "Os", "Os", "Os", "Os", "Os", "Hf", "Hf", "Hf", "Hf", "Hf", "Hf", "Os", "Os", "Os", "Os", "Os", "Os", "Hf", "Hf", "Hf", "Hf", "Hf", "Hf", "Os", "Os", "Os", "Os", "Os", "Os"], "cartesian_positions_angstrom": [[3.257, 7.035, -14.822], [0.068, 7.034, -14.819], [0.065, 3.576, -14.805], [3.254, 3.576, -14.806], [0.078, 0.118, -14.818], [3.266, 0.118, -14.822], [4.858, 8.834, -13.342], [1.67, 8.835, -13.34], [1.664, 1.699, -13.265], [4.852, 1.699, -13.265], [1.621, 5.389, -13.012], [4.809, 5.389, -13.012], [3.284, 3.26, -11.778], [0.096, 3.26, -11.778], [3.262, 7.465, -11.714], [0.073, 7.466, -11.714], [4.787, 10.384, -10.775], [1.598, 10.385, -10.774], [1.614, 5.274, -10.267], [4.803, 5.274, -10.267], [1.587, 8.303, -10.098], [4.775, 8.303, -10.097], [4.782, 3.242, -10.057], [1.594, 3.242, -10.057], [3.185, 0.577, -9.454], [-0.004, 0.577, -9.454], [0.012, 5.837, -9.236], [3.2, 5.837, -9.236], [3.178, 2.535, -9.084], [-0.011, 2.535, -9.084], [3.179, 7.775, -9.007], [6.367, 7.775, -9.007], [3.188, 10.39, -7.442], [-0.0, 10.39, -7.442], [0.004, 5.177, -7.372], [3.193, 5.177, -7.372], [-0.0, 3.216, -7.324], [3.188, 3.216, -7.324], [3.186, 8.454, -7.272], [6.375, 8.454, -7.272], [4.782, 0.635, -6.52], [1.594, 0.635, -6.52], [1.597, 5.826, -6.461], [4.786, 5.826, -6.461], [4.782, 2.585, -6.4], [1.594, 2.585, -6.4], [1.593, 7.78, -6.372], [4.781, 7.78, -6.372], [4.783, 0.008, -4.607], [4.782, 8.442, -4.588], [4.783, 5.194, -4.588], [4.782, 3.237, -4.603], [1.594, 0.008, -4.607], [1.594, 8.442, -4.588], [1.595, 5.194, -4.588], [1.594, 3.237, -4.603], [3.188, 7.792, -3.682], [3.188, 5.836, -3.682], [3.188, 2.599, -3.682], [3.188, 0.642, -3.682], [6.377, 7.792, -3.682], [6.377, 5.836, -3.682], [6.377, 2.599, -3.682], [6.377, 0.642, -3.682], [6.377, 0.002, -1.841], [6.377, 8.433, -1.841], [6.377, 5.196, -1.841], [6.377, 3.239, -1.841], [3.188, 0.002, -1.841], [3.188, 8.433, -1.841], [3.188, 5.196, -1.841], [3.188, 3.239, -1.841], [4.783, 7.792, -0.92], [4.783, 5.836, -0.92], [4.783, 2.599, -0.92], [4.783, 0.642, -0.92], [1.594, 7.792, -0.92], [1.594, 5.836, -0.92], [1.594, 2.599, -0.92], [1.594, 0.642, -0.92], [1.594, 0.002, 0.92], [1.594, 8.433, 0.92], [1.594, 5.196, 0.92], [1.594, 3.239, 0.92], [4.783, 0.002, 0.92], [4.783, 8.433, 0.92], [4.783, 5.196, 0.92], [4.783, 3.239, 0.92], [6.377, 7.792, 1.841], [6.377, 5.836, 1.841], [6.377, 2.599, 1.841], [6.377, 0.642, 1.841], [3.188, 7.792, 1.841], [3.188, 5.836, 1.841], [3.188, 2.599, 1.841], [3.188, 0.642, 1.841], [3.188, 0.002, 3.682], [3.188, 8.433, 3.682], [3.188, 5.196, 3.682], [3.188, 3.239, 3.682], [6.377, 0.002, 3.682], [6.377, 8.433, 3.682], [6.377, 5.196, 3.682], [6.377, 3.239, 3.682], [1.595, 7.786, 4.579], [1.593, 5.829, 4.623], [1.596, 2.606, 4.597], [1.595, 0.65, 4.59], [4.782, 7.787, 4.58], [4.779, 5.83, 4.62], [4.784, 2.604, 4.595], [4.784, 0.649, 4.592], [1.602, 10.39, 6.406], [4.792, 10.39, 6.409], [4.768, 5.193, 6.457], [1.596, 8.432, 6.415], [4.78, 8.433, 6.417], [1.586, 5.194, 6.464], [1.602, 3.242, 6.459], [4.789, 3.24, 6.456], [3.196, 0.652, 7.323], [0.011, 0.645, 7.327], [0.0, 7.787, 7.301], [3.187, 7.784, 7.312], [3.199, 2.607, 7.362], [0.009, 2.598, 7.357], [6.356, 5.83, 7.397], [3.177, 5.827, 7.424], [3.212, 10.381, 9.125], [0.03, 10.375, 9.138], [0.006, 8.418, 9.13], [3.188, 8.417, 9.148], [0.025, 3.262, 9.232], [3.222, 3.27, 9.244], [6.327, 5.209, 9.236], [3.146, 5.22, 9.282], [4.822, 0.69, 10.002], [1.613, 0.705, 10.023], [4.794, 7.765, 10.023], [1.585, 7.763, 10.043], [4.824, 2.639, 10.134], [1.633, 2.651, 10.126], [1.505, 5.805, 10.246], [4.758, 5.815, 10.304], [4.838, 8.512, 11.76], [1.593, 8.557, 11.767], [4.696, 0.07, 11.828], [1.852, 0.084, 11.842], [4.958, 3.195, 12.119], [1.758, 3.23, 12.128], [1.132, 5.257, 12.343], [4.419, 5.283, 12.427], [2.723, 6.285, 12.813], [3.22, 8.362, 13.055], [0.203, 2.053, 13.082], [3.392, 2.101, 13.101], [0.012, 8.601, 13.122], [5.09, 0.209, 14.584], [1.885, 0.174, 14.597], [5.421, 6.603, 14.631], [2.083, 6.66, 14.785], [5.167, 3.482, 14.751], [1.95, 3.468, 14.792], [3.658, 8.625, 16.108], [0.466, 8.611, 16.154], [3.553, 1.725, 16.269], [0.374, 1.71, 16.273], [3.653, 5.163, 16.268], [0.454, 5.144, 16.292], [1.997, 10.328, 17.796], [2.032, 6.912, 17.833], [2.008, 3.433, 17.896], [5.18, 10.341, 17.798], [5.218, 6.916, 17.817], [5.191, 3.428, 17.89], [0.421, 8.627, 19.394], [0.418, 5.175, 19.463], [0.403, 1.69, 19.455], [3.607, 8.63, 19.384], [3.603, 5.177, 19.453], [3.592, 1.691, 19.452], [2.006, 10.357, 21.021], [2.012, 6.906, 21.008], [2.001, 3.418, 21.106], [5.193, 10.357, 21.021], [5.199, 6.906, 21.003], [5.189, 3.417, 21.104]]}, "structure_relaxed_in_r2scan": {"lattice_angstrom": [[6.377, 0.0, 0.0], [0.0, 10.388, 0.0], [-0.53, -1.93, 37.447]], "species": ["Hf", "Hf", "Hf", "Hf", "Hf", "Hf", "Os", "Os", "Os", "Os", "Os", "Os", "Hf", "Hf", "Hf", "Hf", "Hf", "Hf", "Ga", "Ga", "N", "N", "N", "N", "N", "N", "N", "N", "Ga", "Ga", "Ga", "Ga", "Ga", "Ga", "Ga", "Ga", "N", "N", "N", "N", "N", "N", "N", "N", "Ga", "Ga", "Ga", "Ga", "Ga", "N", "Ga", "N", "Ga", "N", "Ga", "N", "Ga", "N", "Ga", "N", "Ga", "N", "Ga", "N", "Ga", "N", "Ga", "N", "Ga", "N", "Ga", "N", "Ga", "N", "Ga", "N", "Ga", "N", "Ga", "N", "Ga", "N", "Ga", "N", "Ga", "N", "Ga", "N", "Ga", "N", "Ga", "N", "Ga", "N", "Ga", "N", "Ga", "N", "Ga", "N", "Ga", "N", "Ga", "N", "Ga", "N", "Ga", "N", "Ga", "N", "Ga", "N", "Ga", "Ga", "Ga", "N", "N", "Ga", "N", "N", "N", "N", "Ga", "Ga", "Ga", "Ga", "N", "N", "Ga", "Ga", "N", "N", "N", "N", "Ga", "Ga", "N", "N", "Ga", "Ga", "Ga", "Ga", "N", "N", "N", "N", "Ga", "Ga", "N", "N", "Hf", "Hf", "N", "Hf", "Hf", "Hf", "Hf", "Os", "Os", "Os", "Os", "Os", "Os", "Hf", "Hf", "Hf", "Hf", "Hf", "Hf", "Os", "Os", "Os", "Os", "Os", "Os", "Hf", "Hf", "Hf", "Hf", "Hf", "Hf", "Os", "Os", "Os", "Os", "Os", "Os"], "cartesian_positions_angstrom": [[4.103, 7.075, -14.864], [0.915, 7.075, -14.861], [0.907, 3.606, -14.889], [4.096, 3.606, -14.889], [0.968, 0.149, -14.815], [4.156, 0.15, -14.82], [5.757, 8.882, -13.294], [2.57, 8.883, -13.293], [2.552, 1.768, -13.278], [5.741, 1.769, -13.278], [2.424, 5.369, -13.132], [5.612, 5.368, -13.133], [4.156, 3.328, -11.898], [0.967, 3.328, -11.898], [4.167, 7.463, -11.79], [0.979, 7.465, -11.789], [4.775, 10.477, -10.835], [1.587, 10.478, -10.834], [1.846, 5.271, -10.126], [5.034, 5.271, -10.126], [1.497, 8.448, -10.009], [4.686, 8.447, -10.011], [4.745, 3.3, -9.917], [1.556, 3.3, -9.917], [3.128, 0.607, -9.414], [-0.061, 0.606, -9.414], [0.181, 5.899, -9.143], [3.369, 5.899, -9.142], [3.138, 2.548, -9.114], [-0.051, 2.547, -9.114], [3.107, 7.852, -9.076], [6.295, 7.851, -9.076], [3.17, 10.403, -7.484], [-0.018, 10.403, -7.484], [0.059, 5.188, -7.337], [3.247, 5.188, -7.337], [-0.007, 3.228, -7.303], [3.181, 3.228, -7.303], [3.16, 8.466, -7.281], [6.348, 8.465, -7.281], [4.766, 0.642, -6.513], [1.578, 0.642, -6.513], [1.642, 5.842, -6.422], [4.83, 5.842, -6.422], [4.776, 2.59, -6.411], [1.587, 2.59, -6.411], [1.574, 7.801, -6.4], [4.763, 7.801, -6.4], [4.781, 0.009, -4.634], [4.779, 8.442, -4.579], [4.789, 5.193, -4.59], [4.782, 3.238, -4.584], [1.592, 0.009, -4.634], [1.59, 8.442, -4.579], [1.6, 5.193, -4.59], [1.593, 3.238, -4.584], [3.188, 7.792, -3.682], [3.188, 5.836, -3.682], [3.188, 2.599, -3.682], [3.188, 0.642, -3.682], [6.377, 7.792, -3.682], [6.377, 5.836, -3.682], [6.377, 2.599, -3.682], [6.377, 0.642, -3.682], [6.377, 0.002, -1.841], [6.377, 8.433, -1.841], [6.377, 5.196, -1.841], [6.377, 3.239, -1.841], [3.188, 0.002, -1.841], [3.188, 8.433, -1.841], [3.188, 5.196, -1.841], [3.188, 3.239, -1.841], [4.783, 7.792, -0.92], [4.783, 5.836, -0.92], [4.783, 2.599, -0.92], [4.783, 0.642, -0.92], [1.594, 7.792, -0.92], [1.594, 5.836, -0.92], [1.594, 2.599, -0.92], [1.594, 0.642, -0.92], [1.594, 0.002, 0.92], [1.594, 8.433, 0.92], [1.594, 5.196, 0.92], [1.594, 3.239, 0.92], [4.783, 0.002, 0.92], [4.783, 8.433, 0.92], [4.783, 5.196, 0.92], [4.783, 3.239, 0.92], [6.377, 7.792, 1.841], [6.377, 5.836, 1.841], [6.377, 2.599, 1.841], [6.377, 0.642, 1.841], [3.188, 7.792, 1.841], [3.188, 5.836, 1.841], [3.188, 2.599, 1.841], [3.188, 0.642, 1.841], [3.188, 0.002, 3.682], [3.188, 8.433, 3.682], [3.188, 5.196, 3.682], [3.188, 3.239, 3.682], [6.377, 0.002, 3.682], [6.377, 8.433, 3.682], [6.377, 5.196, 3.682], [6.377, 3.239, 3.682], [1.595, 7.785, 4.584], [1.593, 5.828, 4.619], [1.596, 2.604, 4.606], [1.596, 0.65, 4.583], [4.782, 7.786, 4.585], [4.778, 5.83, 4.615], [4.783, 2.603, 4.605], [4.785, 0.649, 4.584], [1.604, 10.391, 6.41], [4.795, 10.392, 6.414], [4.762, 5.194, 6.467], [1.597, 8.433, 6.406], [4.78, 8.434, 6.408], [1.582, 5.194, 6.473], [1.602, 3.242, 6.459], [4.789, 3.241, 6.457], [3.199, 0.654, 7.309], [0.016, 0.646, 7.316], [0.0, 7.788, 7.306], [3.187, 7.785, 7.317], [3.199, 2.608, 7.38], [0.009, 2.597, 7.374], [6.351, 5.832, 7.391], [3.17, 5.829, 7.422], [3.219, 10.388, 9.128], [0.037, 10.38, 9.15], [0.007, 8.422, 9.117], [3.191, 8.422, 9.133], [0.027, 3.263, 9.229], [3.22, 3.273, 9.244], [6.309, 5.209, 9.252], [3.129, 5.22, 9.309], [4.828, 0.7, 9.98], [1.626, 0.704, 10.005], [4.793, 7.752, 10.02], [1.584, 7.752, 10.041], [4.827, 2.642, 10.149], [1.633, 2.646, 10.143], [1.481, 5.8, 10.244], [4.735, 5.807, 10.298], [4.886, 8.53, 11.728], [1.635, 8.551, 11.741], [4.69, 0.073, 11.813], [1.89, 0.075, 11.832], [4.963, 3.175, 12.123], [1.741, 3.215, 12.125], [1.084, 5.231, 12.395], [4.362, 5.267, 12.478], [2.668, 6.301, 12.774], [3.272, 8.35, 13.009], [0.203, 1.966, 13.07], [3.384, 2.048, 13.091], [0.052, 8.603, 13.078], [5.072, 0.139, 14.578], [1.888, 0.101, 14.592], [5.359, 6.637, 14.606], [2.044, 6.698, 14.771], [5.151, 3.452, 14.691], [1.925, 3.438, 14.748], [3.619, 8.605, 16.104], [0.426, 8.584, 16.155], [3.539, 1.699, 16.226], [0.354, 1.68, 16.224], [3.618, 5.148, 16.197], [0.417, 5.119, 16.22], [1.982, 10.32, 17.785], [2.002, 6.889, 17.814], [1.988, 3.407, 17.846], [5.165, 10.33, 17.782], [5.186, 6.884, 17.796], [5.174, 3.405, 17.84], [0.401, 8.6, 19.386], [0.398, 5.167, 19.398], [0.391, 1.662, 19.386], [3.589, 8.601, 19.373], [3.582, 5.167, 19.39], [3.579, 1.663, 19.387], [1.995, 10.339, 20.981], [2.0, 6.875, 20.989], [1.984, 3.409, 21.02], [5.184, 10.341, 20.981], [5.187, 6.875, 20.985], [5.172, 3.408, 21.019]]}}], "notes_on_the_results": {"notes": ["the search could add or remove atoms at the chemical potentials given, as if from a reservoir, and the interface energy includes what that gained; had the two crystals been their only source, with pure elements left over, the same cells would give 1.83 J/m², or less if those elements reacted in turn"]}, "run_times": ["structure search with the learned potential PET-MAD (187 atoms): 714 s on 16 vCPUs (AMD EPYC).", "r²SCAN relaxation in our DFT code (187 atoms): 1,104 s on 16 vCPUs (Intel Xeon).", "r²SCAN single point in our DFT code (187 atoms): 5,722 s on 16 vCPUs (Intel Xeon)."]}